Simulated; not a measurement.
{"formula": "CaPdGeO5", "space_group": "C2/c", "property": "relaxed structure and formation energy", "method": {"name": "r²SCAN", "program": "dft", "known_error": "On oxides and halides in our tests, it missed measured formation enthalpies by 0.07 eV per atom and volumes by 1% on average. Its competing phases and elements may have used any of our builds. Put on one zero, their energies agreed within 0.13 meV per atom in nine of ten, but about one magnetic run in fifty ended in another state."}, "notes": ["A learned potential took the relaxation's first steps, and DFT finished it. No distortion of lower symmetry was looked for, except any that an order of spins or orbitals brings, so the crystal may be unstable against one.", "The hull is built from a list of measured and predicted phases of these elements, in the same method. Most of those were relaxed by a learned potential and then loosely by DFT, which in a few left the potential's cell as it was.", "In our tests the cohesive energies of 22 transition metals missed by 0.4 eV per atom on average, and a compound carries its elements' errors in proportion.", "A label such as O1 counts that element's sites, in the structure's order.", "Our list of phases has no other structure of this formula, so none was compared."], "caution": "Some of these results are doubtful; see the notes after them.", "structure": {"cell": {"a": 6.626, "b": 8.957, "c": 7.149, "beta": 114.72}, "sites": [["Ca", "4e", 0, 0.3366, 0.25], ["Pd", "4a", 0, 0, 0], ["Ge", "4e", 0, 0.6893, 0.25], ["O", "4e", 0, 0.0889, 0.25], ["O", "8f", 0.1143, 0.2048, 0.6117], ["O", "8f", 0.1849, 0.4368, 0.9321]], "relaxed_in": "r²SCAN", "before_relaxation": {"source": "a calculated one from the Alexandria database", "space_group": "C2/c", "cell": {"a": 6.731, "b": 9.08, "c": 7.264, "beta": 114.92}, "sites": [["Ca", "4e", 0, 0.3363, 0.25], ["Pd", "4a", 0, 0, 0], ["Ge", "4e", 0, 0.689, 0.25], ["O", "4e", 0, 0.0894, 0.25], ["O", "8f", 0.1152, 0.2063, 0.6123], ["O", "8f", 0.1832, 0.4385, 0.9307]]}}, "values": {"formation_energy_eV_per_atom": -1.738, "energy_above_hull_meV_per_atom": 36, "cohesive_energy_eV_per_atom": 4.77, "band_gap_eV": 0.44, "gap_is_direct": false, "least_direct_gap_eV": 0.57, "density_g_per_cm3": 5.16, "volume_Å3_per_atom": 12.04, "magnetic_order": "none", "dimensions_of_bonding": 3, "is_polar": false, "nearest_neighbours_Å": {"Ge–O": 1.75, "Pd–O": 1.96, "Ca–O": 2.22}, "neighbours": {"Ca": "9 O (7 at 2.22 to 2.65 and 2 at 3.13 Å)", "Pd": "6 O (2 at 1.96 and 4 at 2.02 Å) [PdO₆ octahedron, angles 81 to 99°]", "Ge": "4 O (2 at 1.75 and 2 at 1.77 Å) [GeO₄ tetrahedron, angles 101 to 115°]", "O1": "2 Pd at 1.96 Å (132° apart) and 1 Ca at 2.22 Å", "O2": "1 Ge at 1.75 Å, 1 Pd at 2.02 Å (Ge–O–Pd 122°) and 2 Ca at 2.35 and 2.65 Å", "O3": "1 Ge at 1.77 Å, 1 Pd at 2.02 Å (Ge–O–Pd 133°) and 2 Ca at 2.45 and 3.13 Å"}, "shortest_distances_of_other_pairs_Å": {"Ca–Ge": 3.16, "Pd–Ge": 3.31, "Ca–Pd": 3.37, "Pd–Pd": 3.57, "Ge–Ge": 3.88}, "lowest_mixture_of_other_formulas": [{"formula": "CaPd3O6", "space_group": "Cmmm", "share_of_atoms": 0.417, "formation_energy_eV_per_atom": -1.16, "structure_is_from": "OQMD"}, {"formula": "CaGe2O5", "space_group": "Pbam", "share_of_atoms": 0.333, "formation_energy_eV_per_atom": -2.285, "structure_is_from": "the Materials Project"}, {"formula": "CaGeO3", "space_group": "I4_1/a", "share_of_atoms": 0.208, "formation_energy_eV_per_atom": -2.536, "structure_is_from": "the Materials Project"}, {"formula": "O2", "space_group": "C2/m", "share_of_atoms": 0.042, "formation_energy_eV_per_atom": -0.028, "structure_is_from": "the Materials Project"}], "energy_above_that_mixture_meV_per_atom": 36}, "notes_on_the_results": {"notes": ["With a gap as narrow as this crystal's, r²SCAN can put the wrong valley lowest, as it does in Ge.", "In a separate calculation of its elastic constants at 0 K, a strain lowered the structure's energy, so it came out mechanically unstable. These values are for it undistorted.", "Through its 9 O, Ca shares edges with 4 Ca, 4 Pd and 3 Ge, and corners with 2 Pd and 2 Ge. Through its 6 O, Pd shares edges with 4 Ca, and corners with 2 Ca, 2 Pd (Pd–O–Pd 132°) and 4 Ge. Through its 4 O, Ge shares edges with 3 Ca, and corners with 2 Ca and 4 Pd.", "The formation energy is relative to fcc Ca, fcc Pd (ferromagnetic in r²SCAN, unlike the real metal; the moments lower that metal by about 10 meV per Pd atom), diamond Ge and O₂ molecules.", "The CaGe₂O₅ in the mixture lies 2 meV per atom below a measured form, which is in space group P-1 (COD 8103645).", "No moments survive from a start with parallel spins.", "The band gap is indirect, from a point near k = (0, 0.47, 0) to the zone-boundary point k = (0, 1, 0). The least direct gap lies at the zone-boundary point k = (0, 1, 0). Here k is in the reciprocal axes of the conventional cell.", "In r²SCAN, a gap as narrow as this crystal's is often half the real one, or less."]}, "run_times": {"relaxation_and_ground_state": ["The learned potential PET-MAD, first guess at the structure, which DFT may not use (16 atoms): 17 s on 4 vCPUs (AMD EPYC).", "r²SCAN single point (16 atoms, 48 k-points, spin-polarised): 17 s on 4 vCPUs (AMD EPYC).", "r²SCAN single point, 2 runs (16 atoms): 10 s (245 k-points) and 11 s (240 k-points) on 16 vCPUs (AMD EPYC).", "r²SCAN relaxation (16 atoms, 96 k-points, 5 steps): 12 s on 16 vCPUs (AMD EPYC).", "r²SCAN single point with band energies, 2 runs (16 atoms, 144 k-points): 8 s (bands at 35 k-points) and 18 s (bands at 190 k-points) on 16 vCPUs (AMD EPYC).", "r²SCAN single point with band energies (16 atoms, 144 k-points, bands at 15 k-points): 23 s on 4 vCPUs (AMD EPYC).", "Together these used 20 vCPU-minutes."]}}